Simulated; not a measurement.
{"formula": "MnP4O11", "space_group": "P2_1/c", "property": "Bader charges", "method": {"name": "r²SCAN+U (U = 1.7 eV on Mn), with Bader's analysis of the density", "program": "our DFT code", "known_error": "In our tests on over 100 crystals, our DFT code's and VASP's mean charges of an element differed by 0.01 e in the median, and by about 0.3 e at most, in perchlorates, where our DFT code's match a calculation with all the electrons."}, "notes": ["Sites are numbered by element in the order of the structure's list, and are given only where an element's atoms differ by 0.05 e or more.", "A Bader charge is not an oxidation state: in a salt it's usually smaller, and in an alloy it also counts how the atoms share the space.", "Our own script averages the atoms' charges, and gives any maximum of the density on a bond between two like atoms of a non-metal or metalloid to those atoms.", "The remaining notes are on the crystal's structure and ground state.", "In our tests on oxides of divalent Mn or Ni, the gap in r²SCAN with a U was mostly too narrow, by up to 1.8 eV.", "r²SCAN+U can choose the wrong magnetic order, or give one to a crystal that really has none."], "caution": "The crystal's structure or ground state is in some doubt; see the notes after the results.", "values": {"mean_charges_e": {"Mn": 1.68, "P": 3.88, "O": -1.56}, "charges_of_unlike_sites_e": {"O1": -1.51, "O2": -1.52, "O3": -1.54, "O4": -1.53, "O5": -1.59, "O6": -1.6, "O7": -1.55, "O8": -1.55, "O9": -1.61, "O10": -1.59, "O11": -1.59}, "mean_basin_volumes_Å3": {"Mn": 9.9, "P": 3.0, "O": 17.0}}, "structure": {"cell": {"a": 5.497, "b": 22.481, "c": 7.554, "beta": 109.76}, "sites": [["Mn", "4e", 0.003, 0.1133, 0.3707], ["P", "4e", 0.312, 0.0721, 0.8178], ["P", "4e", 0.3346, 0.679, 0.5546], ["P", "4e", 0.4003, 0.6962, 0.9634], ["P", "4e", 0.4033, 0.0335, 0.2057], ["O", "4e", 0.0857, 0.0745, 0.6475], ["O", "4e", 0.1047, 0.656, 0.4088], ["O", "4e", 0.1927, 0.6835, 0.0402], ["O", "4e", 0.2253, 0.0427, 0.3106], ["O", "4e", 0.2384, 0.0458, 0.9841], ["O", "4e", 0.2717, 0.6956, 0.7348], ["O", "4e", 0.3432, 0.5629, 0.2504], ["O", "4e", 0.3545, 0.1633, 0.4829], ["O", "4e", 0.4236, 0.1362, 0.8844], ["O", "4e", 0.4439, 0.5383, 0.6943], ["O", "4e", 0.4706, 0.7335, 0.4979]], "relaxed_in": "r²SCAN+U (U = 1.7 eV on Mn)", "starting_structure": "a calculated one from the Materials Project"}, "ground_state": {"method": "r²SCAN+U", "program": "our DFT code", "energy_above_hull_meV_per_atom": 0, "magnetic_order": "ferromagnetic", "kind_of_order_is_decided_in_this_method": false}, "notes_on_the_results": {"notes": ["The basins leave out 5% of the cell, where the density is under 0.001 electrons per bohr³.", "The remaining notes are on the crystal's structure and ground state.", "The magnetic order is undecided, since the lowest states are too close to rank with confidence.", "The gap depends on the order: in r²SCAN+U and on the same k-points, another state, with opposed spins and no net moment, has a gap that is 0.10 eV wider."]}, "run_times": {"this_property": ["Our DFT code, r²SCAN+U single point with Bader charges (64 atoms, 48 k-points, spin-polarised): 3.4 min on 16 vCPUs (AMD EPYC)."]}}